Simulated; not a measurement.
{"formula": "Au6GaSi", "space_group": "P-1", "property": "orbital make-up of the electronic states", "method": {"name": "r²SCAN, with Löwdin's projections of the states", "program": "our DFT code", "known_error": "In our tests on 61 crystals, our DFT code and VASP agreed within 0.05 eV on a centre and 1 point on a share nine times in ten, but another choice of orbitals often changes a share by 10 to 60% of itself, and typically moves a centre by 0.1 eV, or by 0.3 for an early metal's d and 0.7 for a metal's p."}, "notes": ["Our DFT code projects the states on free atoms' orbitals, made orthogonal by Löwdin's method, and our own script averages over energy, so counts and shares are approximate.", "A shell's centre is the mean energy of the middle 80% of its filled states, over all its element's atoms, and its marks are the means around their 10% and 90% points. Its count includes its share of the bonds, so a formally empty shell has one too.", "Energies are from the Fermi level, and states are counted down to −12 eV, or −17 for Ga 4s, Ga 4p and Si 3p. A shell may have gaps between its marks, so its centre is a mean and needn't be a level. Weight in a distant band can pull a mark far out, and the centre too.", "Densities of states are of both spins, and are converged to about 5%, except beside narrow peaks and in dips. Those at the Fermi level are averaged over about 0.1 eV, so beside a steep edge they take in its tail.", "These states are calculated without spin–orbit coupling, which would split Au 5d."], "caution": "Some of these results are doubtful; see the notes after them.", "values": {"filled_shells": {"Au 5d": {"electrons_per_atom": 9.7, "centre_eV": -4.83, "lower_mark_eV": -6.5, "upper_mark_eV": -3.1}, "Ga 4s": {"electrons_per_atom": 1.5, "centre_eV": -6.53, "lower_mark_eV": -8.9, "upper_mark_eV": -1.0}, "Ga 4p": {"electrons_per_atom": 2.3, "centre_eV": -4.23, "lower_mark_eV": -7.3, "upper_mark_eV": -0.8}, "Si 3p": {"electrons_per_atom": 2.8, "centre_eV": -4.73, "lower_mark_eV": -7.5, "upper_mark_eV": -0.8}}, "states_at_the_fermi_level_per_eV_per_atom": 0.34, "mean_states_per_eV_per_atom_in_ranges_from_the_fermi_level": {"−1.5 to 0 eV": 0.31, "−0.3 to 0 eV": 0.3, "0 to 0.3 eV": 0.36, "0 to 1.5 eV": 0.36}, "shares_at_the_fermi_level_percent": {"Au 5d": 23, "Si 3p": 17, "Ga 4p": 13, "Ga 4s": 5, "the rest": 41}, "states_at_the_fermi_level_per_eV_per_atom_of_its_element": {"Au 5d": 0.1, "Ga 4s": 0.14, "Ga 4p": 0.34, "Si 3p": 0.46}}, "structure": {"cell": {"a": 5.382, "b": 5.732, "c": 5.868, "alpha": 60.86, "beta": 71.24, "gamma": 70.47}, "sites": [["Au", "2i", 0.0091, 0.7437, 0.5001], ["Au", "2i", 0.2622, 0.5312, 0.9408], ["Au", "2i", 0.4899, 0.0161, 0.7424], ["Ga", "1a", 0, 0, 0], ["Si", "1h", 0.5, 0.5, 0.5]], "relaxed_in": "r²SCAN", "starting_structure": "a calculated one from the Alexandria database"}, "ground_state": {"method": "r²SCAN", "program": "our DFT code", "energy_above_hull_meV_per_atom": 102, "magnetic_order": "none"}, "notes_on_the_results": {"notes": ["Within 1.5 eV of the Fermi level the density of states, per eV and atom and averaged over about 0.1 eV, is highest (0.37) at +1.20 eV. Within 1.5 eV of the Fermi level it is lowest (0.28) at −0.55 eV.", "The rest of the states lies in shells that aren't named, such as most elements' outer s, or in no orbital, as between the atoms. At the Fermi level it is so large that the named shells are a poor description. Most metals' empty p shells aren't projected on, so their neighbours' counts and shares take in part of that weight."]}, "run_times": {"this_property": ["Our DFT code, r²SCAN single point with density of states (8 atoms, 7×7×7 k-mesh, 2,366-point k-mesh for the density of states): 87 s on 16 vCPUs (Intel Xeon)."]}}